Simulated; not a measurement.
{"subject": "Diffusion of P in place of Ti, with one Ti vacancy, along the (011) twin boundary of TiSi2 (C54)", "series": ["Vacancies, alone or with a guest, diffusing along the (011) twin boundary of TiSi2 (C54), in which the moving element changes", "Diffusion of P in place of Ti, with one Ti vacancy, along grain boundaries of TiSi2 (C54), in which the boundary changes"], "method": "Plane-wave PAW r²SCAN, at a cutoff of 360 eV, with no spin–orbit coupling, zero-point energy, tunnelling or entropy. The periodic cell has 192 sites and one defect, 11.2 Å from its images. Its size is fixed, as are the atoms at its second boundary, 12.0 Å away. The perfect crystal's cell has 96 sites, and meshes that are about as dense. A learned potential proposed the defect's forms and the hops between them, some of several atoms at once, within about 4.5 Å of the boundary. An optimiser of ours then relaxed on r²SCAN's forces the forms that might be lowest, and the forms and saddles of the lowest routes, aiming at 0.03 eV/Å, on 4 k-points and with a Gaussian smearing of 0.25 eV. Those runs had no spin. It passed by those of the host's hops that the potential, corrected by the case's DFT results, put about 0.3 eV or more under their route's top. Hops in which atoms pass from site to site in a ring round the cell, or that take an antisite about half its width from the rest of the defect, were left out. Each relaxed hop was traced from end to end, in steps that move no atom by more than about 1 Å, so a short one may have no points but its ends and its top. No frequencies were calculated. Each energy is a single point on 22 k-points, with a search for lower electronic states, extrapolated from a smearing of 0.15 eV. There the program solves a few k-points and interpolates to the rest, and the search's trials take a coarser mesh. The other methods are such single points on r²SCAN's deciding structures, on 22 k-points, scaled to their own volume of TiSi2: PBEsol (330 eV, lengths × 0.996) and RPBE (330 eV, lengths × 1.0114). Lengths, charges and moments are r²SCAN's. A route is a chain of hops that carries P on without end, at least partly along the named direction, and its migration barrier is its highest point over that defect's lowest form. A guest and its vacancy or extra atom travel together, within about half the cell's width, so routes on which they part are left out. Of the host's atoms only Ti was sent from site to site, so forms and routes with antisites weren't sought, though any that turned up count. They could raise or lower the barrier. Each migration barrier counts from the lowest state in its own cell, so where the boundary binds the mover it can have a higher one than the crystal and still carry more.", "known_errors": "In random cases without a gap, a second search, twice as hard and on another potential, changed the easiest direction's value by 0.03 eV on average (2% of the mean value), and by over 0.1 eV in 4 of 32, and the other direction's by 0.02 eV on average (1% of the mean value), and by over 0.1 eV in 3 of 32. In tests, mostly of metals' grain boundaries, a new search in a cell of about twice the area changed the easiest direction's value by 0.15 eV on average (8% of the mean value), and by over 0.1 eV in 7 of 12, and the other direction's by 0.13 eV on average (6% of the mean value), and by over 0.1 eV in 3 of 11. One ordered boundary or interface at 0 K isn't a real one, which is more disordered and has many routes. ", "lab_check": "Too few measurements could be compared to pass or fail our migration barriers in conducting compounds. The mean error of r²SCAN was 1.56 eV for 3 loosely measured activation energies of guests in films of TiN (205% of their size, with all of ours too high). Such measurements disagree widely, and a film may have open gaps between its grains.", "clean_boundary": {"method": "r²SCAN", "crystal": "C54", "disorientation_deg": 88.03, "energy_J_m2": 0.273, "excess_volume_A": 0.12, "work_of_separation_J_m2": 3.71, "roomiest_hole_radius_A": 2.19, "roomiest_hole_radius_in_the_bulk_A": 1.74, "repeat_in_coincidence_cells": 1, "found_by": "A search of 1,394 trials on interatomic potentials, ranked by the learned PET-MAD, varied the grains' slide, the boundary's number of atoms and its repeat, at the crystal's composition. r²SCAN relaxed the lowest candidates, and this is the lowest of those that ended soundly, or the simplest that ties with it."}, "doubts": ["Some of these results are doubtful; see the notes after them."], "in_the_perfect_crystal": [{"defect": "P in place of Ti, with one Ti vacancy", "searched": {"PET-MAD": {"starts": 30, "forms": 36, "paths": 192}, "r²SCAN": {"forms": 9, "paths": 4}}, "forms": [{"form": "A", "P": {"neighbours_A": {"Si": [2.49, 2.49, 2.66, 2.76, 2.89, 2.96], "Ti": [2.51, 2.67, 2.73]}, "next_atom_beyond_those_A": 3.12, "Voronoi_volume_A3": 15.1, "from_the_nearest_Ti_site_A": 2.53, "Bader_charge_e": -1.04}, "antisites": ["P on Si, 2.7 Å from the empty site", "Si on Ti, 4.6 Å from the empty site"], "element_of_the_empty_site": "Ti", "emptiest_Ti_site_before_it_was_emptied": {"neighbours_A": {"Si": [2.55, 2.55, 2.55, 2.55, 2.74, 2.74, 2.74, 2.74, 2.78, 2.78], "Ti": [3.19, 3.19, 3.19, 3.19]}, "next_atom_beyond_those_A": 4.18, "Voronoi_volume_A3": 14.0}, "nearest_atom_to_that_site_now_A": 2.22, "P_to_that_A": 2.74, "host_atoms_well_off_their_sites": 1, "over_the_lowest_form_eV": {"r²SCAN": 0.0}}, {"form": "B", "P": {"neighbours_A": {"Si": [2.31, 2.43, 2.46, 2.72, 2.9], "Ti": [2.44, 2.53, 2.66]}, "next_atom_beyond_those_A": 2.97, "Voronoi_volume_A3": 14.1, "from_the_nearest_Ti_site_A": 2.46, "Bader_charge_e": -1.32}, "antisites": ["P on Si, 2.8 Å from the empty site", "Si on Ti, 3.2 Å from the empty site"], "element_of_the_empty_site": "Ti", "emptiest_Ti_site_before_it_was_emptied": {"neighbours_A": {"Si": [2.55, 2.55, 2.55, 2.55, 2.74, 2.74, 2.74, 2.74, 2.78, 2.78], "Ti": [3.19, 3.19, 3.19, 3.19]}, "next_atom_beyond_those_A": 4.18, "Voronoi_volume_A3": 14.0}, "nearest_atom_to_that_site_now_A": 2.39, "P_to_that_A": 3.03, "host_atoms_well_off_their_sites": 1, "over_the_lowest_form_eV": {"r²SCAN": 0.02}}, {"form": "C", "P": {"neighbours_A": {"Si": [2.24, 2.38, 2.44], "Ti": [2.57, 2.7]}, "next_atom_beyond_those_A": 2.9, "Voronoi_volume_A3": 15.7, "from_the_nearest_Ti_site_A": 1.85, "Bader_charge_e": -1.25}, "emptiest_Ti_site_before_it_was_emptied": {"neighbours_A": {"Si": [2.55, 2.55, 2.55, 2.55, 2.74, 2.74, 2.74, 2.74, 2.78, 2.78], "Ti": [3.19, 3.19, 3.19, 3.19]}, "next_atom_beyond_those_A": 4.18, "Voronoi_volume_A3": 14.0}, "nearest_atom_to_that_site_now_A": 0.95, "P_to_that_A": 3.19, "host_atoms_well_off_their_sites": 1, "over_the_lowest_form_eV": {"r²SCAN": 0.2}}, {"form": "D", "P": {"neighbours_A": {"Si": [2.2, 2.27, 2.27, 2.28], "Ti": [2.55, 2.58, 2.74]}, "next_atom_beyond_those_A": 3.67, "Voronoi_volume_A3": 13.7, "from_the_nearest_Ti_site_A": 2.49, "Bader_charge_e": -2.06}, "emptiest_Ti_site_before_it_was_emptied": {"neighbours_A": {"Si": [2.55, 2.55, 2.55, 2.55, 2.74, 2.74, 2.74, 2.74, 2.78, 2.78], "Ti": [3.19, 3.19, 3.19, 3.19]}, "next_atom_beyond_those_A": 4.18, "Voronoi_volume_A3": 14.0}, "nearest_atom_to_that_site_now_A": 2.41, "P_to_that_A": 2.93, "over_the_lowest_form_eV": {"r²SCAN": 1.33}}], "main_hops": [{"hop": 1, "between_forms": ["D", "C"], "atoms_that_move_A": [["Si", 1.89], ["P", 1.7]], "P_at_the_top": {"neighbours_A": {"Si": [2.18, 2.22], "Ti": [2.33]}, "next_atom_beyond_those_A": 2.76, "Voronoi_volume_A3": 16.6, "Bader_charge_e": -1.35}, "top_over_its_two_ends_eV": {"r²SCAN": [0.73, 1.86]}, "top_over_the_lowest_form_eV": {"r²SCAN": 2.06}}, {"hop": 2, "between_forms": ["C", "A"], "atoms_that_move_A": [["Ti", 3.21], ["Si", 1.34]], "Ti_at_the_top": {"neighbours_A": {"P": [2.43], "Si": [2.48, 2.58, 2.59, 2.63, 2.81, 2.95]}, "next_atom_beyond_those_A": 3.6, "Voronoi_volume_A3": 18.0, "Bader_charge_e": 1.3}, "top_over_its_two_ends_eV": {"r²SCAN": [2.18, 2.38]}, "top_over_the_lowest_form_eV": {"r²SCAN": 2.38}}], "lowest_route_in_any_direction": {"hops_in_a_repeat": 12, "repeat_A": 4.88, "highest_hop": 2, "migration_barrier_eV": {"r²SCAN": 2.38, "PBEsol": 2.65, "RPBE": 2.27}}}], "at_the_boundary": [{"defect": "P in place of Ti, with one Ti vacancy", "searched": {"PET-MAD": {"starts": 59, "forms": 114, "paths": 633}, "r²SCAN": {"forms": 54, "paths": 30, "further_tops_looked_at": 60}}, "forms": [{"form": "A", "P": {"height_A": 0.0, "neighbours_A": {"Si": [2.22, 2.31, 2.31, 2.32]}, "next_atom_beyond_those_A": 3.36, "Voronoi_volume_A3": 17.6, "from_the_nearest_Ti_site_A": 1.34, "Bader_charge_e": -1.64}, "emptiest_Ti_site_before_it_was_emptied": {"height_A": 0.0, "neighbours_A": {"Si": [2.58, 2.58, 2.59, 2.59, 2.75, 2.75, 2.79, 2.79, 2.84, 2.84], "Ti": [3.22, 3.22, 3.24, 3.24]}, "next_atom_beyond_those_A": 4.2, "Voronoi_volume_A3": 15.1}, "nearest_atom_to_that_site_now_A": 1.89, "P_to_that_A": 1.89, "host_atoms_well_off_their_sites": 2, "over_the_lowest_form_eV": {"r²SCAN": 0.0}}, {"form": "B", "P": {"height_A": 0.76, "neighbours_A": {"Si": [2.3, 2.44, 2.48, 2.68, 2.88], "Ti": [2.54]}, "next_atom_beyond_those_A": 2.98, "Voronoi_volume_A3": 16.5, "from_the_nearest_Ti_site_A": 0.76, "Bader_charge_e": -1.06}, "emptiest_Ti_site_before_it_was_emptied": {"height_A": 0.0, "neighbours_A": {"Si": [2.58, 2.58, 2.59, 2.59, 2.75, 2.75, 2.79, 2.79, 2.84, 2.84], "Ti": [3.22, 3.22, 3.24, 3.24]}, "next_atom_beyond_those_A": 4.2, "Voronoi_volume_A3": 15.1}, "nearest_atom_to_that_site_now_A": 2.49, "P_to_that_A": 3.4, "over_the_lowest_form_eV": {"r²SCAN": 0.7}}, {"form": "C", "P": {"height_A": 0.5, "neighbours_A": {"Si": [2.31, 2.44, 2.64, 2.76, 2.84, 2.95, 2.95], "Ti": [2.74, 2.76]}, "next_atom_beyond_those_A": 3.13, "Voronoi_volume_A3": 15.9, "from_the_nearest_Ti_site_A": 0.83, "Bader_charge_e": -0.98}, "emptiest_Ti_site_before_it_was_emptied": {"height_A": 0.0, "neighbours_A": {"Si": [2.58, 2.58, 2.59, 2.59, 2.75, 2.75, 2.79, 2.79, 2.84, 2.84], "Ti": [3.22, 3.22, 3.24, 3.24]}, "next_atom_beyond_those_A": 4.2, "Voronoi_volume_A3": 15.1}, "nearest_atom_to_that_site_now_A": 2.48, "P_to_that_A": 4.86, "over_the_lowest_form_eV": {"r²SCAN": 0.91}}, {"form": "D", "P": {"height_A": 0.52, "neighbours_A": {"Si": [2.3, 2.46, 2.6, 2.8, 2.87, 2.9, 2.97], "Ti": [2.71, 2.73]}, "next_atom_beyond_those_A": 3.18, "Voronoi_volume_A3": 15.9, "from_the_nearest_Ti_site_A": 0.83, "Bader_charge_e": -0.99}, "emptiest_Ti_site_before_it_was_emptied": {"height_A": 0.0, "neighbours_A": {"Si": [2.58, 2.58, 2.59, 2.59, 2.75, 2.75, 2.79, 2.79, 2.84, 2.84], "Ti": [3.22, 3.22, 3.24, 3.24]}, "next_atom_beyond_those_A": 4.2, "Voronoi_volume_A3": 15.1}, "nearest_atom_to_that_site_now_A": 2.47, "P_to_that_A": 5.34, "over_the_lowest_form_eV": {"r²SCAN": 0.97}}, {"form": "E", "P": {"height_A": 0.75, "neighbours_A": {"Si": [2.26, 2.4, 2.8, 2.82], "Ti": [2.53, 2.57]}, "next_atom_beyond_those_A": 3.1, "Voronoi_volume_A3": 17.1, "from_the_nearest_Ti_site_A": 0.77, "Bader_charge_e": -1.27}, "emptiest_Ti_site_before_it_was_emptied": {"height_A": 0.0, "neighbours_A": {"Si": [2.58, 2.58, 2.59, 2.59, 2.75, 2.75, 2.79, 2.79, 2.84, 2.84], "Ti": [3.22, 3.22, 3.24, 3.24]}, "next_atom_beyond_those_A": 4.2, "Voronoi_volume_A3": 15.1}, "nearest_atom_to_that_site_now_A": 2.37, "P_to_that_A": 3.43, "host_atoms_well_off_their_sites": 2, "over_the_lowest_form_eV": {"r²SCAN": 2.12}}, {"form": "F", "P": {"height_A": 0.71, "neighbours_A": {"Si": [2.15, 2.25, 2.75], "Ti": [2.42, 2.59]}, "next_atom_beyond_those_A": 3.01, "Voronoi_volume_A3": 16.4, "from_the_nearest_Ti_site_A": 0.9, "Bader_charge_e": -1.51}, "emptiest_Ti_site_before_it_was_emptied": {"height_A": 0.0, "neighbours_A": {"Si": [2.58, 2.58, 2.59, 2.59, 2.75, 2.75, 2.79, 2.79, 2.84, 2.84], "Ti": [3.22, 3.22, 3.24, 3.24]}, "next_atom_beyond_those_A": 4.2, "Voronoi_volume_A3": 15.1}, "nearest_atom_to_that_site_now_A": 2.48, "P_to_that_A": 2.79, "host_atoms_well_off_their_sites": 1, "over_the_lowest_form_eV": {"r²SCAN": 2.53}}], "main_hops": [{"hop": 1, "between_forms": ["D", "F"], "atoms_that_move_A": [["P", 2.28], ["Ti", 1.89]], "P_at_the_top": {"height_A": 0.0, "neighbours_A": {"Si": [2.31, 2.31, 2.36, 2.36], "Ti": [2.56]}, "next_atom_beyond_those_A": 3.18, "Voronoi_volume_A3": 16.5, "Bader_charge_e": -1.47}, "top_over_its_two_ends_eV": {"r²SCAN": [2.05, 0.48]}, "top_over_the_lowest_form_eV": {"r²SCAN": 3.02}}, {"hop": 2, "between_forms": ["B", "F"], "atoms_that_move_A": [["Ti", 2.32]], "Ti_at_the_top": {"height_A": 0.06, "neighbours_A": {"P": [2.45], "Si": [2.46, 2.47, 2.7, 2.7, 2.74, 2.78, 2.98, 3.08]}, "next_atom_beyond_those_A": 3.71, "Voronoi_volume_A3": 17.0, "Bader_charge_e": 1.27}, "top_over_its_two_ends_eV": {"r²SCAN": [2.43, 0.6]}, "top_over_the_lowest_form_eV": {"r²SCAN": 3.13}}, {"hop": 3, "between_forms": ["C", "E"], "atoms_that_move_A": [["Ti", 3.83], ["Si", 1.6]], "Ti_at_the_top": {"height_A": 1.04, "neighbours_A": {"P": [2.37], "Si": [2.47, 2.53, 2.64, 2.67, 2.67], "Ti": [2.54, 2.94]}, "next_atom_beyond_those_A": 3.18, "Voronoi_volume_A3": 15.7, "Bader_charge_e": 1.15}, "top_over_its_two_ends_eV": {"r²SCAN": [2.95, 1.75]}, "top_over_the_lowest_form_eV": {"r²SCAN": 3.86}}], "lowest_route_along_[100]": {"hops_in_a_repeat": 20, "repeat_A": {"[100]": 4.78, "[01-1]": 5.92}, "highest_hop": 3, "migration_barrier_eV": {"r²SCAN": 3.86, "PBEsol": 3.67, "RPBE": 3.53}}, "lowest_route_along_[01-1]": {"hops_in_a_repeat": 14, "repeat_A": {"[100]": 0.0, "[01-1]": 5.92}, "highest_hop": 2, "migration_barrier_eV": {"r²SCAN": 3.13, "PBEsol": 2.9, "RPBE": 2.84}}}], "result": {"in the perfect crystal": {"migration_barrier_eV": {"r²SCAN": 2.38, "PBEsol": 2.65, "RPBE": 2.27}}, "along [100]": {"migration_barrier_eV": {"r²SCAN": 3.86, "PBEsol": 3.67, "RPBE": 3.53}}, "along [01-1]": {"migration_barrier_eV": {"r²SCAN": 3.13, "PBEsol": 2.9, "RPBE": 2.84}}, "segregation_energy_eV_negative_if_bound": {"r²SCAN": -1.57, "PBEsol": -0.97, "RPBE": -1.3}, "easiest_top_over_the_lowest_state_in_the_perfect_crystal_eV": {"r²SCAN": 1.56, "PBEsol": 1.94, "RPBE": 1.55}, "easiest_direction_less_the_perfect_crystal_eV": {"r²SCAN": 0.75, "PBEsol": 0.25, "RPBE": 0.57}, "agreement": "The methods agree on the sign. In r²SCAN, PBEsol and RPBE the migration barrier is higher along the boundary. They span 0.50 eV, or 67% of the largest.", "with_the_segregation_energy_counted": {"about": "That difference plus the segregation energy is the change in the activation energy of the flux that this defect carries, while it's dilute and in equilibrium with the perfect crystal. A strongly bound one soon fills its sites, and then gains less. Another defect may carry more.", "easiest_direction_less_the_perfect_crystal_eV": {"r²SCAN": -0.82, "PBEsol": -0.72, "RPBE": -0.72}, "agreement": "The methods agree on the sign. In r²SCAN, PBEsol and RPBE that flux has a lower activation energy along the boundary. They span 0.10 eV, or 12% of the largest."}, "log10_rates": {"about": "The common logarithm of (kT/h) exp(−E/kT), per second, with that migration barrier as E. The prefactor is assumed, and entropies and correlation are left out, so it may be off by a few powers of ten. It's for a defect that is already there.", "at_100_C": {"easiest direction": {"r²SCAN": -29.4, "PBEsol": -26.3, "RPBE": -25.5, "spread": 3.9}, "perfect crystal": {"r²SCAN": -19.3, "PBEsol": -22.9, "RPBE": -17.8, "spread": 5.1}}, "at_400_C": {"easiest direction": {"r²SCAN": -10.3, "PBEsol": -8.6, "RPBE": -8.1, "spread": 2.2}, "perfect crystal": {"r²SCAN": -4.7, "PBEsol": -6.7, "RPBE": -3.8, "spread": 2.9}}}}, "structures": {"of": "P in place of Ti, with one Ti vacancy, at the boundary, relaxed in r²SCAN", "cell_A": [[9.5577, 5.9227, 0.0], [-9.5577, 5.9227, 0.0], [0.0, 0.0, 23.9105]], "boundary_at_z_A": 11.96, "symbols": "Si Si Si Si Si Si Si Si Si Si Si Si Si Si Si Si Si Si Si Si Si Si Si Si Si Si Si Si Si Si Si Si Ti Ti Ti Ti Ti Ti Ti Ti Si Si Si Si Si Si Si Si Si Si Si Si Si Si Si Si Si Si Si Si Si Si Si Si Si Si Si Si Si Si Si Si Si Si Si Si Si Si Si Si Si Si Si Si Si Si Si Si Si Si Si Si Si Si Si Si Si Si Si Si Si Si Si Si Si Si Si Si Si Si Si Si Si Si Si Si Si Si Si Si Si Si Si Si Si Si Si Si Si Si Si Si Si Si Si Si Ti Ti Ti Ti Ti Ti Ti Ti Ti Ti Ti Ti Ti Ti Ti Ti Ti Ti Ti Ti Ti Ti Ti Ti Ti Ti Ti Ti Ti Ti Ti Ti Ti Ti Ti Ti Ti Ti Ti Ti Ti Ti Ti Ti Ti Ti Ti Ti Ti Ti Ti Ti Ti Ti P", "lowest_form_A": [[-1.78, 11.53, 1.15], [-3.0, 8.57, 1.15], [-0.6, 9.53, 1.99], [-4.18, 6.57, 1.99], [-0.6, 9.53, 21.92], [-4.18, 6.57, 21.92], [-3.0, 8.57, 22.76], [-1.78, 11.53, 22.76], [3.0, 5.61, 1.15], [1.78, 2.65, 1.15], [4.18, 3.61, 1.99], [0.6, 0.65, 1.99], [4.18, 3.61, 21.92], [0.6, 0.65, 21.92], [1.78, 2.65, 22.76], [3.0, 5.61, 22.76], [3.0, 11.53, 1.15], [1.78, 8.57, 1.15], [4.18, 9.53, 1.99], [0.6, 6.57, 1.99], [4.18, 9.53, 21.92], [0.6, 6.57, 21.92], [1.78, 8.57, 22.76], [3.0, 11.53, 22.76], [7.78, 11.53, 1.15], [6.56, 8.57, 1.15], [8.95, 9.53, 1.99], [5.38, 6.57, 1.99], [8.95, 9.53, 21.92], [5.38, 6.57, 21.92], [6.56, 8.57, 22.76], [7.78, 11.53, 22.76], [-4.14, 10.6, 0.0], [-0.64, 7.63, 0.0], [0.64, 4.67, 0.0], [4.14, 1.71, 0.0], [0.64, 10.6, 0.0], [4.14, 7.63, 0.0], [5.42, 10.6, 0.0], [8.92, 7.63, 0.0], [-4.2, 8.43, 3.98], [-0.59, 11.39, 3.98], [-1.79, 9.44, 5.01], [-3.0, 6.48, 5.03], [-1.79, 11.27, 6.91], [-3.0, 8.32, 6.92], [-4.18, 6.35, 7.99], [-0.59, 9.3, 7.93], [-4.23, 8.27, 9.93], [-0.59, 11.07, 9.81], [-1.82, 9.15, 10.8], [-3.07, 6.33, 10.8], [-3.06, 6.33, 13.11], [-1.82, 9.15, 13.11], [-4.23, 8.27, 13.98], [-0.59, 11.07, 14.1], [-0.59, 9.3, 15.98], [-4.18, 6.36, 15.92], [-3.0, 8.32, 16.99], [-1.79, 11.27, 17.0], [-3.0, 6.48, 18.89], [-1.79, 9.44, 18.9], [-0.59, 11.39, 19.93], [-4.2, 8.43, 19.93], [0.58, 2.51, 3.99], [4.19, 5.47, 3.98], [2.99, 3.52, 5.02], [1.79, 0.56, 5.03], [2.99, 5.38, 6.91], [1.78, 2.4, 6.93], [0.6, 0.43, 7.96], [4.17, 3.41, 7.96], [0.67, 2.25, 9.82], [4.12, 5.26, 9.94], [3.01, 3.3, 10.79], [1.92, 0.17, 10.79], [1.92, 0.17, 13.12], [3.01, 3.3, 13.12], [0.67, 2.25, 14.09], [4.12, 5.26, 13.97], [4.17, 3.41, 15.95], [0.6, 0.43, 15.95], [1.78, 2.4, 16.98], [2.99, 5.38, 17.0], [1.79, 0.56, 18.88], [2.99, 3.52, 18.89], [4.19, 5.47, 19.93], [0.58, 2.51, 19.92], [0.59, 8.43, 3.97], [4.19, 11.39, 3.98], [3.0, 9.44, 5.01], [1.78, 6.47, 5.01], [3.0, 11.27, 6.92], [1.8, 8.32, 6.92], [0.59, 6.42, 7.95], [4.22, 9.33, 7.99], [0.59, 8.21, 9.97], [4.16, 11.17, 9.94], [2.96, 9.18, 10.81], [1.68, 6.17, 10.8], [1.68, 6.17, 13.11], [2.97, 9.18, 13.1], [0.59, 8.21, 13.94], [4.16, 11.17, 13.97], [4.22, 9.33, 15.92], [0.59, 6.42, 15.96], [1.8, 8.32, 16.99], [3.0, 11.27, 16.99], [1.78, 6.48, 18.9], [3.0, 9.44, 18.9], [4.2, 11.39, 19.93], [0.59, 8.43, 19.94], [5.37, 8.43, 3.98], [8.97, 11.38, 3.98], [7.77, 9.45, 5.05], [6.57, 6.49, 5.03], [7.75, 11.28, 6.95], [6.58, 8.32, 6.96], [5.37, 6.38, 7.98], [8.93, 9.39, 8.12], [5.42, 8.26, 10.01], [9.04, 11.23, 9.91], [8.53, 6.38, 11.95], [6.38, 6.18, 10.75], [6.38, 6.18, 13.16], [7.95, 10.27, 11.95], [5.43, 8.26, 13.9], [9.03, 11.23, 14.0], [8.93, 9.39, 15.79], [5.37, 6.38, 15.93], [6.58, 8.32, 16.95], [7.75, 11.28, 16.96], [6.57, 6.49, 18.88], [7.77, 9.45, 18.86], [8.97, 11.38, 19.93], [5.37, 8.43, 19.93], [-1.78, 7.49, 3.03], [-3.0, 10.46, 3.03], [-0.6, 7.4, 5.96], [-4.18, 10.36, 5.98], [-3.0, 10.26, 8.91], [-1.79, 7.31, 8.91], [-4.19, 10.11, 11.96], [-3.0, 10.26, 15.0], [-1.79, 7.31, 15.0], [-4.18, 10.36, 17.93], [-0.6, 7.4, 17.95], [-1.78, 7.49, 20.88], [-3.0, 10.46, 20.88], [3.0, 1.58, 3.03], [1.78, 4.53, 3.02], [4.18, 1.48, 5.98], [0.58, 4.44, 6.02], [1.8, 4.36, 8.86], [2.97, 1.38, 8.94], [4.12, 1.26, 11.96], [-0.67, 7.12, 11.96], [1.8, 4.36, 15.05], [2.97, 1.38, 14.97], [0.58, 4.45, 17.89], [4.18, 1.47, 17.93], [3.0, 1.58, 20.88], [1.78, 4.53, 20.89], [3.0, 7.5, 3.03], [1.78, 10.46, 3.03], [4.19, 7.41, 5.98], [0.6, 10.36, 5.96], [1.77, 10.23, 8.9], [2.99, 7.32, 8.94], [4.11, 7.14, 11.96], [0.56, 10.16, 11.96], [1.77, 10.23, 15.01], [2.99, 7.32, 14.96], [0.6, 10.36, 17.95], [4.19, 7.4, 17.93], [3.0, 7.5, 20.88], [1.78, 10.46, 20.88], [7.78, 7.5, 3.03], [6.56, 10.46, 3.04], [8.96, 7.4, 6.0], [5.38, 10.35, 5.99], [6.62, 10.28, 9.07], [7.77, 7.25, 8.93], [5.36, 10.17, 11.96], [6.62, 10.28, 14.84], [7.77, 7.25, 14.98], [5.38, 10.35, 17.92], [8.96, 7.4, 17.91], [7.78, 7.5, 20.88], [6.56, 10.46, 20.88], [9.37, 8.44, 11.96]], "top_of_the_easiest_route_A": [[-1.78, 11.53, 1.15], [-3.0, 8.57, 1.15], [-0.6, 9.53, 1.99], [-4.18, 6.57, 1.99], [-0.6, 9.53, 21.92], [-4.18, 6.57, 21.92], [-3.0, 8.57, 22.76], [-1.78, 11.53, 22.76], [3.0, 5.61, 1.15], [1.78, 2.65, 1.15], [4.18, 3.61, 1.99], [0.6, 0.65, 1.99], [4.18, 3.61, 21.92], [0.6, 0.65, 21.92], [1.78, 2.65, 22.76], [3.0, 5.61, 22.76], [3.0, 11.53, 1.15], [1.78, 8.57, 1.15], [4.18, 9.53, 1.99], [0.6, 6.57, 1.99], [4.18, 9.53, 21.92], [0.6, 6.57, 21.92], [1.78, 8.57, 22.76], [3.0, 11.53, 22.76], [7.78, 11.53, 1.15], [6.56, 8.57, 1.15], [8.95, 9.53, 1.99], [5.38, 6.57, 1.99], [8.95, 9.53, 21.92], [5.38, 6.57, 21.92], [6.56, 8.57, 22.76], [7.78, 11.53, 22.76], [-4.14, 10.6, 0.0], [-0.64, 7.63, 0.0], [0.64, 4.67, 0.0], [4.14, 1.71, 0.0], [0.64, 10.6, 0.0], [4.14, 7.63, 0.0], [5.42, 10.6, 0.0], [8.92, 7.63, 0.0], [-4.2, 8.43, 3.97], [-0.6, 11.38, 3.95], [-1.8, 9.44, 5.0], [-3.01, 6.48, 5.0], [-1.8, 11.3, 6.9], [-3.02, 8.32, 6.88], [-4.21, 6.37, 7.96], [-0.62, 9.35, 7.9], [-4.19, 8.25, 9.94], [-0.54, 11.16, 9.91], [-1.67, 9.16, 10.66], [-3.03, 6.24, 10.78], [-3.18, 6.23, 13.17], [-1.85, 9.41, 12.98], [-4.21, 8.28, 13.95], [-0.49, 11.16, 13.94], [-0.59, 9.36, 15.98], [-4.19, 6.37, 15.94], [-2.99, 8.31, 17.02], [-1.79, 11.28, 17.01], [-3.0, 6.48, 18.91], [-1.79, 9.44, 18.91], [-0.59, 11.38, 19.96], [-4.19, 8.43, 19.95], [0.59, 2.5, 3.96], [4.18, 5.47, 3.96], [2.98, 3.51, 5.01], [1.78, 0.55, 4.99], [2.97, 5.36, 6.91], [1.78, 2.38, 6.9], [0.57, 0.46, 7.95], [4.16, 3.4, 7.96], [0.58, 2.22, 9.86], [4.12, 5.26, 9.95], [3.0, 3.23, 10.76], [1.66, 0.23, 10.79], [1.68, 0.25, 13.09], [2.99, 3.24, 13.1], [0.58, 2.22, 14.04], [4.18, 5.23, 13.95], [4.18, 3.4, 15.95], [0.59, 0.46, 15.96], [1.81, 2.38, 17.01], [2.99, 5.35, 17.02], [1.8, 0.55, 18.92], [3.0, 3.51, 18.91], [4.2, 5.47, 19.94], [0.6, 2.5, 19.95], [0.58, 8.43, 3.96], [4.19, 11.39, 3.96], [2.99, 9.44, 4.99], [1.78, 6.48, 5.0], [2.98, 11.28, 6.9], [1.79, 8.34, 6.89], [0.61, 6.43, 7.92], [4.17, 9.33, 7.97], [0.51, 8.21, 9.79], [4.16, 11.18, 9.95], [2.98, 9.21, 10.8], [1.65, 6.18, 10.78], [1.87, 6.07, 13.1], [3.01, 9.19, 13.13], [0.78, 8.2, 14.3], [4.14, 11.17, 13.96], [4.21, 9.33, 15.94], [0.66, 6.41, 16.05], [1.83, 8.35, 17.04], [3.01, 11.29, 17.02], [1.79, 6.47, 18.92], [3.02, 9.44, 18.93], [4.2, 11.4, 19.94], [0.6, 8.43, 19.95], [5.36, 8.43, 3.97], [8.96, 11.38, 3.96], [7.76, 9.43, 5.0], [6.55, 6.47, 5.0], [7.75, 11.27, 6.88], [6.54, 8.31, 6.9], [5.33, 6.38, 7.96], [8.94, 9.27, 7.91], [5.33, 8.21, 9.96], [8.95, 11.08, 9.55], [7.71, 9.04, 10.79], [6.56, 6.2, 10.78], [6.57, 6.2, 13.09], [7.72, 9.01, 13.1], [5.35, 8.2, 13.95], [8.99, 11.02, 14.48], [8.96, 9.21, 16.03], [5.37, 6.36, 15.95], [6.56, 8.3, 17.0], [7.77, 11.27, 17.04], [6.56, 6.47, 18.91], [7.77, 9.42, 18.91], [8.96, 11.38, 19.95], [5.37, 8.43, 19.94], [-1.78, 7.5, 3.02], [-3.01, 10.46, 3.02], [-0.62, 7.4, 5.93], [-4.2, 10.37, 5.97], [-3.02, 10.28, 8.88], [-1.8, 7.3, 8.85], [-4.17, 10.11, 11.92], [-2.99, 10.26, 15.01], [-1.78, 7.31, 15.02], [-4.18, 10.36, 17.93], [-0.6, 7.4, 17.99], [-1.77, 7.5, 20.89], [-3.0, 10.46, 20.89], [3.0, 1.58, 3.02], [1.77, 4.53, 3.02], [4.17, 1.47, 5.96], [0.59, 4.43, 5.95], [1.75, 4.31, 8.88], [2.97, 1.35, 8.92], [4.14, 1.21, 11.94], [-0.53, 5.18, 12.01], [1.77, 4.3, 15.03], [2.98, 1.36, 14.98], [0.6, 4.42, 17.96], [4.2, 1.47, 17.95], [3.01, 1.57, 20.89], [1.78, 4.53, 20.89], [3.0, 7.5, 3.02], [1.77, 10.46, 3.02], [4.16, 7.4, 5.96], [0.59, 10.37, 5.95], [1.77, 10.25, 8.86], [2.94, 7.31, 8.94], [4.07, 7.13, 11.95], [1.82, 10.29, 15.06], [3.0, 7.28, 15.0], [0.61, 10.37, 17.95], [4.18, 7.39, 17.95], [3.01, 7.5, 20.89], [1.78, 10.46, 20.9], [7.78, 7.5, 3.02], [6.55, 10.45, 3.02], [8.95, 7.39, 5.93], [5.37, 10.36, 5.96], [6.55, 10.24, 8.92], [7.75, 7.27, 8.88], [8.91, 7.1, 11.94], [5.45, 10.13, 11.95], [6.59, 10.25, 14.97], [7.77, 7.24, 15.01], [5.39, 10.36, 17.94], [8.96, 7.38, 17.98], [7.78, 7.49, 20.89], [6.56, 10.45, 20.89], [-0.62, 7.5, 12.79]]}, "notes_on_the_results": {"doubts": ["For P in place of Ti, with one Ti vacancy, at the boundary: its route along [100] passes a form with an atom on another element's site, and such routes weren't sought systematically.", "For P in place of Ti, with one Ti vacancy, at the boundary: its route along [01-1] passes a form with an atom on another element's site, and such routes weren't sought systematically.", "For P in place of Ti, with one Ti vacancy, in the perfect crystal: its lowest form has an atom on another element's site, and might come apart. Such forms weren't sought systematically, so other cells may have one that was missed. In r²SCAN, at the relaxations' settings, it lies 0.18 eV under the lowest relaxed form with none, from which its barriers would be that much lower.", "For P in place of Ti, with one Ti vacancy, in the perfect crystal: its route in any direction passes a form with an atom on another element's site, and such routes weren't sought systematically."]}, "run_times": ["search for forms and paths on the learned potential PET-MAD, 3 runs (191 atoms): 45 to 9,651 s each on 16 vCPUs (AMD EPYC, AMD EPYC 9755).", "r²SCAN relaxations of forms, paths and saddles in the DFT code, 28 runs (191 atoms): 14 to 239 s each on one H100.", "force constants on the learned potential PET-MAD, from which DFT's optimiser starts, 20 runs (191 atoms): 75 to 487 s each on 8 vCPUs (AMD EPYC, AMD EPYC 9755, Intel Xeon).", "search for forms and paths on the learned potential PET-MAD, 23 runs (95 to 191 atoms): 3 to 5,066 s each on 8 vCPUs (AMD EPYC, AMD EPYC 9755, Intel Xeon).", "r²SCAN single point, with a search for lower electronic states, in the DFT code, 9 runs (191 atoms): 31 to 35 s each on one H100.", "PBEsol stresses of the perfect crystal, for its lattice, in the DFT code (6 atoms): 76 s on 16 vCPUs (AMD EPYC).", "PBEsol single point, with a search for lower electronic states, in the DFT code, 3 runs (191 atoms): 21 to 26 s each on one H100.", "RPBE stresses of the perfect crystal, for its lattice, in the DFT code (6 atoms): 59 s on 16 vCPUs (AMD EPYC).", "RPBE single point, with a search for lower electronic states, in the DFT code, 3 runs (191 atoms): 21 to 31 s each on one H100.", "r²SCAN single point, with a search for lower electronic states, in the DFT code (192 atoms): 27 s on one H200.", "PBEsol single point, with a search for lower electronic states, in the DFT code (192 atoms): 19 s on one H200.", "RPBE single point, with a search for lower electronic states, in the DFT code (192 atoms): 24 s on one H200.", "r²SCAN relaxations of forms, paths and saddles in the DFT code, 7 runs (95 atoms): 178 to 1,496 s each on 8 vCPUs (AMD EPYC, AMD EPYC 9755, Intel Xeon).", "r²SCAN single point, with a search for lower electronic states, in the DFT code, 7 runs (95 to 96 atoms): 278 to 570 s each on 8 vCPUs (AMD EPYC, AMD EPYC 9755, Intel Xeon).", "PBEsol single point, with a search for lower electronic states, in the DFT code, 4 runs (95 to 96 atoms): 115 to 213 s each on 8 vCPUs (AMD EPYC, AMD EPYC 9755).", "RPBE single point, with a search for lower electronic states, in the DFT code, 4 runs (95 to 96 atoms): 99 to 190 s each on 8 vCPUs (AMD EPYC, AMD EPYC 9755)."]}